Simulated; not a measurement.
{"formula": "Hg(OH)F", "space_group": "P2_12_12_1", "property": "piezoelectric response", "method": {"name": "r²SCAN, from the Berry phases and stresses of strained cells, the Born charges and the vibrations at Γ, at 0 K", "program": "dft", "known_error": "In our tests of r²SCAN on three crystals like wurtzite, d₃₃ was 2 to 20% from the measured one, and a soft crystal's coefficients, or those whose electrons' and atoms' parts largely cancel, can be much further off."}, "notes": ["The H nuclei's zero-point motion is left out, and can change the response greatly where a hydrogen bond is short or a group of atoms turns easily.", "The coefficients are the independent ones of one domain, in Voigt's notation, with x along a and y in the plane of a and b. e is for a held strain, and d for a free crystal. Both change sign in the inverted crystal.", "The values leave out spin–orbit coupling.", "The remaining notes are on the crystal's structure and ground state.", "The gap in r²SCAN is typically 20 to 30% too narrow, by our tests."], "caution": "Some of these results are doubtful; see the notes after them.", "structure": {"cell": {"a": 4.945, "b": 5.969, "c": 6.921}, "sites": [["Hg", "4a", 0.2463, 0.0039, 0.1386], ["O", "4a", 0.0361, 0.9023, 0.3891], ["H", "4a", 0.1397, 0.4893, 0.1081], ["F", "4a", 0.0957, 0.392, 0.6109]], "relaxed_in": "r²SCAN", "starting_structure": "a measured one from the Crystallography Open Database"}, "values": {"largest_longitudinal_e_C_per_m2": 0.02, "largest_longitudinal_d_pC_per_N": 1.0, "largest_shear_d_pC_per_N": 3.8, "size_of_hydrostatic_d_pC_per_N": 0.0, "largest_longitudinal_g_mV_m_per_N": 12.8, "largest_thickness_coupling_k2_percent": 0.0, "largest_shear_thickness_coupling_k2_percent": 0.1, "largest_clamped_film_e31f_C_per_m2": 0.06, "largest_harvesting_figure_GPa": 0.05, "e_C_per_m2": {"e14": 0.0, "e25": 0.05, "e36": 0.01}, "d_pC_per_N": {"d14": 0.7, "d25": 3.8, "d36": 0.7}, "elastic_constants_GPa": {"C11": 69.5, "C12": 34.3, "C13": 39.0, "C22": 47.3, "C23": 31.5, "C33": 106, "C44": 6.2, "C55": 13.3, "C66": 15.1}}, "ground_state": {"method": "r²SCAN", "program": "dft", "energy_above_hull_meV_per_atom": 0, "magnetic_order": "none"}, "notes_on_the_results": {"notes": ["The longitudinal e is largest in size along (x, y, z) = (0.58, 0.58, 0.58), at +0.02 C/m². Of that, −0.04 comes from the electrons with the atoms held, and +0.06 from the atoms' shifts, to which the vibration at 159 cm⁻¹ (71% F, 18% Hg and 10% O, by kinetic energy) gives +0.05.", "A plate's most nearly longitudinal thickness vibration has a coupling k² of under 0.1%, however the plate is cut. A shear thickness vibration's k² is up to 0.1%, with the normal along (x, y, z) = (0.61, 0.79, 0.00). Its motion is along (x, y, z) = (0.00, 0.00, 1.00), with an e of 0.03 C/m² in size and a stiffness at zero field of 8.8 GPa. The static permittivity along that normal is 8.7.", "In a film that its substrate holds in the plane, the transverse coefficient e₃₁,f, which is the charge on its faces for a stretch in the plane, is up to 0.06 C/m² in size, with the film's normal along (x, y, z) = (0.41, 0.86, 0.29). With that normal, e₃₁,f is −0.06 C/m² for a stretch along (x, y, z) = (−0.61, 0.02, 0.79), against +0.01 for one across that. Of the −0.06, +0.07 comes from the electrons with the atoms held, and −0.13 from the atoms' shifts, to which the vibration at 159 cm⁻¹ (71% F, 18% Hg and 10% O, by kinetic energy) gives −0.15. The harvesting figure e₃₁,f²/ε is up to 0.05 GPa, with the normal along (x, y, z) = (0.38, 0.88, 0.28), where the film's relative permittivity is 8.2.", "In size, the largest longitudinal d is 1.0 pC/N, along (x, y, z) = (0.58, 0.58, 0.58). The largest voltage coefficient g of a plate with electrodes on its faces, which is d over the free crystal's permittivity, both along its normal, is 12.8 mV m/N, along (x, y, z) = (0.55, 0.60, 0.59). The largest shear coefficient of any cut is 3.8 pC/N in size, with the field along b, and the shear in the plane normal to the field. The crystal isn't polar, so an equal pressure on all sides gives no polarisation.", "No total e here reaches 0.1 C/m², and two programs' values can differ by 0.02 C/m², so e and the figures that follow from it are rough."]}, "run_times": {"this_property": ["r²SCAN DFPT Γ-point phonons, permittivity and Born charges with their ground state (16 atoms, 72 k-points, further k-points of its own for the field's response): 1.9 min on 16 vCPUs (Intel Xeon).", "r²SCAN single point with Berry-phase polarisation (16 atoms, 210 k-points): 31 s on 4 vCPUs (Intel Xeon).", "r²SCAN single point with Berry-phase polarisation, 6 runs (16 atoms, 210 k-points): 7 to 18 s each on 16 vCPUs, summing to 77 s.", "Together these used 54 vCPU-minutes."]}}